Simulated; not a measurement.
{"formula": "Ag2CdO4", "space_group": "I4_1/a", "property": "point defect", "of": {"defect": "Cl on O's site"}, "method": {"name": "HSE06 supercell at one k-point, with the atoms held where r²SCAN left them after a search in PBEsol, and corrected for its size", "program": "VASP 6.6.1, with our DFT code for the band gap and the permittivities, and pydefect 0.10.1 for the correction", "known_error": "Twenty donors' levels were 0.13 eV from measured ones on average, but the eight deeper than 0.1 eV were 0.3 off and the worst 1.2."}, "notes": ["Charges from +1 to −1 were calculated, in a supercell of 70 atoms whose images lie 10.0 Å apart. There, at one mean-value k-point, away from Γ, VASP relaxed eleven defect structures with PBEsol, and then, with r²SCAN, the best at each charge that the defect held. A relaxation stops, often at its first step in the second functional, once it is predicted to gain under 4 meV more in the first or 8 meV in the second, and that gain is counted. One that runs out of steps may have up to 50 meV left. The size correction (after Kumagai and Oba) uses a static permittivity of 11.9 to 16.8 by axis.", "Only the nearest neighbours are listed, so longer bonds may be left out.", "The remaining notes are on the crystal's structure and ground state.", "The gap of an oxide of Zn, Cd, In or tetravalent Sn in r²SCAN is often half the real one."], "caution": "Some of these results are doubtful; see the notes after them.", "values": {"host_band_gap_eV": 2.15, "stable_charges": [1, 0], "further_charges_may_be_stable": true, "transition_levels": [{"charges": "+1/0", "above_valence_band_eV": 1.67, "below_conduction_band_eV": 0.48}]}, "structure": {"origin_choice": 2, "cell": {"a": 5.874, "c": 10.033}, "sites": [["Ag", "8c", 0, 0, 0], ["Cd", "4b", 0, 0.25, 0.625], ["O", "16f", 0.1541, 0.0503, 0.8245]], "relaxed_in": "r²SCAN", "starting_structure": "a guess, made by putting other elements into another crystal's structure, and relaxing or resizing it with learned potentials"}, "ground_state": {"method": "r²SCAN", "program": "our DFT code", "energy_above_hull_meV_per_atom": 0, "magnetic_order": "none"}, "notes_on_the_results": {"notes": ["VASP then ran HSE06 on three of the defect's structures and on the perfect cell, with the atoms held. Those are the states that were stable in r²SCAN or might become so, and the hybrid hasn't tested any other charge. The valence-band top is the perfect cell's highest level, moved by r²SCAN's step from its k-point to the true top, and the gap of 2.2 eV is HSE06's by our DFT code.", "As the Fermi level rises through the gap, the defect's charge goes from +1 to 0. (+1/0) lies 1.67 eV above the valence-band top and 0.48 eV below the conduction-band bottom. No negative state was found to be stable in the gap (but no starting structure put a second electron into the first one's distortion).", "Counting from the valence-band top, the study from r²SCAN's energies, in the same gap, has (+1/0) at 1.71 eV. That study's energy at a charge of 0 isn't plain r²SCAN's, whose self-interaction tends to spread a carrier. The trapped electron's energy is taken from its orbital, as calculated in the same structure without that carrier. Not all of that study's levels are settled.", "At a charge of +1, it has 2 Ag at 2.27 Å, 2 Cd at 2.63 Å and 1 O at 2.74 Å, where O had 2 Ag at 2.00 Å, 2 Cd at 2.40 to 2.49 Å and 1 O at 2.66 Å. At a charge of 0, with one unpaired electron and 59% of the atoms' spin on one Ag and one O, it has 2 Ag at 2.26 to 2.37 Å and 2 Cd at 2.60 Å, where O had 2 Ag at 2.00 Å and 2 Cd at 2.40 to 2.49 Å.", "With self-interaction taken out, the study in r²SCAN traps an electron 0.44 eV from the conduction-band bottom, at a charge of 0. Methods can differ by half an eV or more on such a carrier, even on one structure.", "At a charge of −1 the extra electrons spread widely from each of the search's usual starting structures that settled in PBEsol, whose conduction band lies too low. So four distorted starting structures were relaxed again at a k-point where that band lies 0.27 eV higher. None gave a settled structure with those electrons localised in the gap. A DX centre isn't ruled out."]}, "run_times": {"this_property": ["Our DFT code, r²SCAN single point (14 atoms, 4×4×4 k-mesh): 5 s on 4 vCPUs (AMD EPYC).", "Our DFT code, HSE06 single point with band energies (14 atoms, 5×5×5 k-mesh, bands at 2 k-points): 81 s on 16 vCPUs (AMD EPYC).", "Our DFT code, r²SCAN single point with band energies (14 atoms, 5×5×5 k-mesh, bands at 4 k-points): 9 s on 4 vCPUs (AMD EPYC).", "Our DFT code, r²SCAN DFPT Γ-point phonons, permittivity and Born charges with their ground state (14 atoms, 128 k-points, further k-points of its own for the field's response): 59 s on 16 vCPUs (AMD EPYC).", "pydefect, finite-size charge corrections, 15 runs: 2 to 4 s each on 4 vCPUs, summing to 40 s.", "Its runs, timed or not, include those on the perfect crystal, and the semilocal search for the defect's structures."]}}